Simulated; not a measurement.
{"formula": "B", "space_group": "R-3m", "property": "point defect", "of": {"defect": "Al on B's site", "site": ["B", "18h", 0.1371, 0.8629, 0.1424]}, "method": {"name": "r²SCAN supercell at one k-point, searched from several starting structures in PBEsol, corrected for its size, and set against HSE06's band edges", "program": "VASP 6.6.1, with our DFT code for the band edges and the permittivity, and pydefect 0.10.1 for the correction", "known_error": "This sort of defect wasn't checked systematically, but donors' levels deeper than 0.1 eV were 0.4 eV from measured ones on average, and anion vacancies' 0.6 eV; formation energies were 0.5 eV off for Schottky and Frenkel pairs, nearly all in halides, and a like calculation of neutral oxygen vacancies was 0.8 eV off."}, "notes": ["The remaining notes are on the crystal's structure and ground state.", "The gap in r²SCAN is typically 20 to 30% too narrow, by our tests."], "caution": "Some of these results are doubtful; see the notes after them.", "values": {"host_band_gap_eV": 2.1, "stable_charges": [0], "transition_levels": [], "formation_energy_with_fermi_level_at_valence_band_top_eV": {"+2": 2.76, "+1": 2.57, "0": 2.11, "-1": 4.25, "-2": 6.73}, "formation_energy_with_fermi_level_in_mid_gap_eV": 2.11, "growth_for_these_energies": {"favours_the_defect": "most", "chemical_potentials_from_elements_at_0_K_eV": {"Al": -0.4, "B": 0.0}, "in_equilibrium_with": ["solid Al₃B₂₈ (structure by analogy)"]}}, "structure": {"cell": {"a": 4.899, "c": 12.514}, "sites": [["B", "18h", 0.1185, 0.8815, 0.3914], ["B", "18h", 0.1371, 0.8629, 0.1424]], "relaxed_in": "r²SCAN", "starting_structure": "a measured one from the Crystallography Open Database"}, "ground_state": {"method": "r²SCAN", "program": "our DFT code", "energy_above_hull_meV_per_atom": 0, "magnetic_order": "none"}, "notes_on_the_results": {"notes": ["Charges from +4 to −2 were calculated, in a supercell of 96 atoms whose images lie 9.8 Å apart. There, at one mean-value k-point, away from Γ, VASP relaxed 22 defect structures with PBEsol, and then, with r²SCAN, the best at each charge that the defect held. A relaxation stops, often at its first step in the second functional, once it is predicted to gain under 4 meV more in the first or 8 meV in the second, and that gain is counted. One that runs out of steps may have up to 50 meV left. The size correction (after Kumagai and Oba) uses a static permittivity of 7.4 to 10.1 by axis. Of two sites it is on the one that is lowest at a charge of 0, by 2.09 eV in PBEsol. Its other charges were started only there, and on another site its levels may differ.", "Aligned by the mean electrostatic potential, HSE06's valence-band top lies 0.36 eV below r²SCAN's, and its conduction-band bottom 0.14 eV above r²SCAN's, whose gap is 1.61 eV with the supercell's settings. Unless it is said below, a deep level stays put while those edges move, so its depth changes by that edge's shift.", "The defect is neutral at every Fermi level, with no level in the gap. No positive state was found to be stable in the gap (though the crossing (+1/0) lies only 0.46 eV inside the valence band). No negative state was found to be stable in the gap (though the crossing (0/−1) lies only 0.04 eV inside the conduction band).", "At a charge of 0, it has 7 B at 2.01 to 2.15 Å, where B had 7 B at 1.77 to 2.01 Å, and lies 0.4 Å off the site.", "At a charge of +2 it or the atoms near it can rearrange, but the best such structure that was found misses being stable by 0.64 eV where it comes nearest: it has 8 B at 2.08 to 2.36 Å, where B had 7 B at 1.77 to 2.01 Å, and lies 1.6 Å off the site.", "These numbers aren't settled, and are only for information. With the Fermi level at the valence-band top, the formation energy came out at 6.63 eV at a charge of +4 and 4.09 eV at +3.", "At a charge of −1 and −2, where it isn't stable, the last carriers may be the band's own, which only so small a cell holds near the defect. Only the nearest neighbours are listed, so longer bonds may be left out.", "The remaining notes are on the crystal's structure and ground state.", "Learned potentials relaxed some other structures of this formula and put them higher, and DFT didn't calculate them, so one may still be lower."]}, "run_times": {"this_property": ["Our DFT code, r²SCAN single point (12 atoms, 5×5×5 k-mesh): 3 s on 4 vCPUs (AMD EPYC).", "Our DFT code, HSE06 single point with band energies (12 atoms, 5×5×5 k-mesh, bands at 5 k-points): 15 s on 16 vCPUs (AMD EPYC).", "Our DFT code, r²SCAN single point with band energies (12 atoms, 6×6×6 k-mesh, bands at 4 k-points): 8 s on 4 vCPUs (Intel Xeon).", "Our DFT code, r²SCAN DFPT Γ-point phonons, permittivity and Born charges with their ground state (12 atoms, 6×6×6 k-mesh, 6×6×6 k-mesh for the density and further k-points of its own for the field's response): 7 s on 16 vCPUs (AMD EPYC).", "pydefect, finite-size charge corrections, 25 runs: 2 to 3 s each on 4 vCPUs, summing to 53 s.", "Its runs, timed or not, include those on the perfect crystal, and any on an element, but not those behind its hull of competing phases."]}}